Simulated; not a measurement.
{"formula": "In8Ga5Sn", "space_group": "I-4", "property": "plasma frequency and Fermi velocity", "method": {"name": "r²SCAN", "program": "The DFT code and BoltzTraP2 26.3.1", "known_error": "In our tests on 28 metals, its plasma frequencies missed the measured ones by 13% in the median and were mostly too high, most of all in the magnets Fe and FeSn, at 1.7 and 2.6 times the measured."}, "notes": ["BoltzTraP2 interpolated the bands from 15168 irreducible k-points. The sums over the Fermi surface are at 300 K, without spin–orbit coupling. The plasma frequency is Drude's, unscreened. All electrons are taken to have one mean free path λ, which isn't calculated. Correlations that make electrons heavier are left out.", "The remaining notes are on the crystal's structure and ground state.", "r²SCAN puts grey tin, the reference for Sn, about 0.1 eV per atom too far below white tin, the metal (against the real difference in Mehl et al., arXiv:2010.07168). So a metal's formation energy can be about 0.1 eV too high for each Sn atom, as our fit to measured intermetallics also finds, with a wide scatter. That changes its energy above the hull only where elemental Sn is a competing phase."], "structure": {"cell": {"a": 8.776, "c": 8.821}, "sites": [["In", "8g", 0.0776, 0.325, 0.9412], ["In", "8g", 0.0838, 0.1606, 0.2946], ["Ga", "2a", 0, 0, 0], ["Ga", "8g", 0.1324, 0.2478, 0.6158], ["Sn", "2c", 0, 0.5, 0.25]], "relaxed_in": "r²SCAN", "starting_structure": "a calculated one from the Alexandria database"}, "values": {"plasma_frequency_eV": 5.92, "rms_fermi_velocity_1e5_m_per_s": 8.69, "resistivity_times_mean_free_path_1e-16_ohm_m2": 13.3, "lowest_plasma_frequency_eV": 5.83, "highest_plasma_frequency_eV": 6.1, "resistivity_times_mean_free_path_along_best_axis_1e-16_ohm_m2": 12.7, "resistivity_times_mean_free_path_along_worst_axis_1e-16_ohm_m2": 13.7}, "ground_state": {"method": "r²SCAN", "program": "dft", "energy_above_hull_meV_per_atom": 109, "magnetic_order": "none"}, "notes_on_the_results": {"notes": ["The plasma frequency is 5.83 eV in the ab plane and 6.10 along c, with a root mean square of 5.92. On their own k-mesh, these sums have 0.43 states per eV and atom at the Fermi level.", "The resistivity times λ is 13.7 × 10⁻¹⁶ Ω m² in the ab plane and 12.7 along c, with a harmonic mean of 13.3."]}, "run_times": {"this_property": ["r²SCAN single point with band energies, 24 runs (14 atoms, 5×5×5 k-mesh): from 20 s (bands at 36 k-points) to 6.8 min (bands at 1,686 k-points) on 16 vCPUs, summing to 70 min.", "BoltzTraP2, band interpolation and Boltzmann transport, 5 runs (14 atoms): from 12 s (10 bands, 36 irreducible k-points) to 30 s (11 bands, 1,760 irreducible k-points) on 4 vCPUs (AMD EPYC), summing to 84 s.", "BoltzTraP2, band interpolation and Boltzmann transport, 2 runs (14 atoms, 11 bands): 2.3 min (5,526 irreducible k-points) and 17 min (15,168 irreducible k-points) on 32 vCPUs.", "Together these used 29 vCPU-hours."]}}